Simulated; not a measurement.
{"material": "amorphous Ta₅₃Zr₄₇", "nominal_atomic_percent": {"Ta": 53.0, "Zr": 47.0}, "how_its_cells_were_made": "The learned potential PET-MAD-S 1.6 cooled 6 melts of about 100 atoms (starting temperature 2500 to 2600 K) at 19 to 180 K/ps, with its pressure corrected to DFT's, to 45% of their starting temperature, and then to 300 K in a few ps. VASP, in r²SCAN at one k-point, without spin, then relaxed each glass's atoms and volume at 0 K. So fast a quench leaves more disorder than a real glass has, and the composition may really crystallise or unmix.", "cell": "Number 4 of 6. One cell's values scatter about the glass's.", "atoms_in_the_cell": {"Ta": 54, "Zr": 48}, "structure": {"method": "A learned potential's quench, relaxed in r²SCAN by VASP.", "cubic_cell_side_angstrom": 12.826, "positions_angstrom": {"Ta": [[2.59, 12.19, 4.46], [1.79, 2.26, 4.68], [2.76, 2.45, 11.75], [11.89, 2.78, 5.79], [0.67, 4.95, 4.91], [1.27, 3.26, 7.39], [8.23, 2.77, 9.63], [9.09, 5.99, 0.12], [8.91, 5.34, 8.56], [6.8, 11.38, 8.38], [1.45, 9.15, 3.6], [12.57, 0.57, 4.24], [4.48, 7.25, 6.37], [2.79, 6.91, 4.35], [5.52, 12.32, 5.27], [11.13, 11.41, 0.19], [10.21, 4.18, 10.97], [4.24, 9.73, 4.2], [9.85, 1.95, 4.03], [2.64, 4.4, 2.89], [2.99, 9.75, 11.72], [8.2, 0.05, 5.83], [11.92, 12.34, 9.9], [11.68, 0.95, 1.61], [5.4, 2.5, 10.68], [0.72, 9.33, 0.7], [5.42, 6.55, 8.83], [5.14, 7.86, 11.34], [11.46, 10.09, 8.43], [9.03, 1.01, 1.25], [10.16, 3.54, 1.16], [7.88, 8.41, 12.08], [9.14, 0.15, 8.68], [6.12, 7.81, 3.79], [11.89, 5.35, 0.02], [9.14, 2.69, 6.94], [7.15, 10.45, 3.7], [12.55, 7.44, 5.28], [7.09, 0.27, 10.75], [1.85, 6.04, 7.14], [12.38, 9.73, 10.97], [8.46, 8.52, 1.93], [0.6, 6.71, 2.22], [4.98, 12.13, 2.52], [7.38, 0.43, 3.28], [0.08, 7.86, 8.35], [8.1, 5.97, 2.96], [7.28, 5.72, 10.74], [1.65, 4.57, 0.33], [1.05, 12.09, 12.15], [6.18, 10.52, 11.2], [6.31, 1.06, 0.6], [3.51, 1.43, 6.71], [10.79, 6.28, 2.61]], "Zr": [[10.89, 8.34, 0.22], [4.21, 12.73, 9.64], [2.06, 1.32, 1.76], [5.31, 5.19, 3.67], [9.99, 11.79, 3.44], [0.68, 4.63, 10.2], [6.25, 1.3, 7.83], [1.44, 1.27, 9.71], [0.91, 0.15, 7.04], [6.95, 2.83, 5.22], [9.09, 8.22, 4.67], [4.59, 9.45, 8.93], [3.3, 7.33, 1.34], [2.11, 9.07, 6.55], [3.81, 11.4, 7.08], [3.76, 4.27, 5.82], [9.95, 1.03, 11.45], [10.92, 0.18, 6.6], [4.13, 12.56, 12.42], [1.12, 7.24, 11.79], [6.32, 4.15, 7.94], [11.38, 9.12, 2.99], [7.26, 6.14, 6.02], [10.07, 4.89, 4.97], [4.03, 5.24, 11.4], [1.57, 10.67, 9.21], [12.58, 2.35, 12.15], [10.15, 7.58, 7.2], [6.44, 9.35, 6.36], [10.52, 7.18, 10.3], [5.53, 9.44, 1.17], [4.55, 3.37, 0.89], [11.75, 5.19, 7.62], [12.55, 3.52, 2.67], [6.22, 6.26, 0.77], [0.26, 11.52, 2.42], [3.49, 3.79, 8.88], [2.85, 10.9, 1.6], [7.51, 3.29, 2.46], [9.21, 10.47, 6.82], [7.96, 11.26, 0.75], [12.38, 10.44, 5.59], [7.58, 3.29, 12.36], [4.53, 1.92, 3.74], [2.66, 7.45, 9.47], [9.32, 10.67, 10.63], [11.43, 2.34, 8.91], [7.66, 8.44, 9.16]]}}, "density": {"method": "The volume that VASP's r²SCAN gave after the learned potential's quench.", "known_error": "Against 31 measured amorphous metals it was 3% high on average, and its root-mean-square error in a change was 9%.", "g_per_cm3": 11.1}, "resistivity": {"method": "Calculated by the Kubo–Greenwood formula, in r²SCAN without spin, by our plane-wave PAW DFT code, at 500 eV on a shifted 3×3×3 mesh. The formula's delta function is broadened to a half-width of 0.1 eV at 1/e of its height. The conductivity is averaged over the axes. The structure is VASP's relaxed one, with no thermal motion, so the temperature enters only by the Fermi function. Spin–orbit coupling, localisation beyond the cell, and a real sample's impurities, voids and surfaces are left out.", "known_error": "It narrowly missed our bar on 93 measured amorphous metals with under 40% of Mn, Fe and Co. It was about 10% low on average, and the root-mean-square error of the logarithm was 26% (32% among films), against 53% for one constant. By a split made afterwards, the 71 that are based on transition metals give 21% against 28%, with 83% of clearly different pairs in the right order, where our bar is 85%. All ten that measure over 300 µΩ cm came out at 0.4 to 0.7 of that. Only one of the 93 held nitrogen, and none was a boride or phosphide of an early transition metal.", "at_300_k_microohm_cm": 142.0, "at_other_broadenings_microohm_cm": {"0.05 eV": 144.0, "0.2 eV": 138.0, "0.4 eV": 134.0}, "notes_on_the_results": {"cautions": ["Among the checked alloys that were calculated at 100 to 200 µΩ cm, one constant did as well as this method (22%), so a small difference from another such alloy may not be real."]}}, "density_of_states": {"method": "Our sums over the same levels, in r²SCAN without spin, by our plane-wave PAW DFT code, each broadened by exp(−x²/s²) with s = 0.15 eV, and counting both spins.", "known_error": "It wasn't checked against measurements. A measured Sommerfeld coefficient is larger than the bare one, by the electrons' coupling to vibrations and spins.", "at_the_fermi_level_per_ev_and_atom": 1.0}, "run_times": ["r²SCAN ground state and Kubo–Greenwood sums in our DFT code (102 atoms): 488 s on 16 vCPUs (AMD EPYC)."]}